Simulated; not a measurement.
{"formula": "La2IrAuGa", "space_group": "P2_1/m", "property": "orbital make-up of the electronic states", "method": {"name": "r²SCAN, with Löwdin's projections of the states", "program": "our DFT code", "known_error": "In our tests on 61 crystals, our DFT code and VASP agreed within 0.05 eV on a centre and 1 point on a share nine times in ten, but another choice of orbitals often changes a share by 10 to 60% of itself, and typically moves a centre by 0.1 eV, or by 0.3 for an early metal's d and 0.7 for a metal's p."}, "notes": ["Our DFT code projects the states on free atoms' orbitals, made orthogonal by Löwdin's method, and our own script averages over energy, so counts and shares are approximate.", "A shell's centre is the mean energy of the middle 80% of its filled states, over all its element's atoms, and its marks are the means around their 10% and 90% points. Its count includes its share of the bonds, so a formally empty shell has one too.", "Energies are from the Fermi level, and states are counted down to −12 eV, or −17 for La 5d, Ga 4s and Ga 4p. A shell may have gaps between its marks, so its centre is a mean and needn't be a level. Weight in a distant band can pull a mark far out, and the centre too.", "Densities of states are of both spins, and are converged to about 5%, except beside narrow peaks and in dips. Those at the Fermi level are averaged over about 0.1 eV, so beside a steep edge they take in its tail.", "The rest of the states lies in shells that aren't named, such as most elements' outer s, or in no orbital, as between the atoms. Most metals' empty p shells aren't projected on, so their neighbours' counts and shares take in part of that weight.", "The d shell of La is wide enough to take in part of the neighbours' states, so its weight in the filled states and at the Fermi level can be too high.", "The f shell of La is empty in the free atom, so its count is mixed in from other states, and its weight in the filled states and at the Fermi level depends much on the projection.", "These states are calculated without spin–orbit coupling, which would split Au 5d and Ir 5d."], "values": {"filled_shells": {"La 5d": {"electrons_per_atom": 2.1, "centre_eV": -2.49, "lower_mark_eV": -5.4, "upper_mark_eV": -0.3}, "La 4f": {"electrons_per_atom": 0.2, "centre_eV": -2.02, "lower_mark_eV": -4.3, "upper_mark_eV": -0.2}, "Ir 5d": {"electrons_per_atom": 8.0, "centre_eV": -2.67, "lower_mark_eV": -3.9, "upper_mark_eV": -1.5}, "Au 5d": {"electrons_per_atom": 9.5, "centre_eV": -4.89, "lower_mark_eV": -5.3, "upper_mark_eV": -4.1}, "Ga 4s": {"electrons_per_atom": 1.3, "centre_eV": -6.35, "lower_mark_eV": -8.3, "upper_mark_eV": -1.8}, "Ga 4p": {"electrons_per_atom": 2.1, "centre_eV": -2.82, "lower_mark_eV": -5.8, "upper_mark_eV": -0.3}}, "states_at_the_fermi_level_per_eV_per_atom": 0.8, "mean_states_per_eV_per_atom_in_ranges_from_the_fermi_level": {"−1.5 to 0 eV": 0.52, "−0.3 to 0 eV": 0.71, "0 to 0.3 eV": 0.71, "0 to 1.5 eV": 0.74}, "shares_at_the_fermi_level_percent": {"La 5d": 47, "Ga 4p": 20, "Ir 5d": 9, "La 4f": 6, "Au 5d": 2, "Ga 4s": 1, "the rest": 15}, "states_at_the_fermi_level_per_eV_per_atom_of_its_element": {"La 5d": 0.94, "La 4f": 0.11, "Ir 5d": 0.36, "Au 5d": 0.083, "Ga 4s": 0.053, "Ga 4p": 0.81}}, "structure": {"cell": {"a": 7.552, "b": 4.412, "c": 7.743, "beta": 109.91}, "sites": [["La", "2e", 0.1284, 0.25, 0.3551], ["La", "2e", 0.2818, 0.25, 0.953], ["Ir", "2e", 0.8718, 0.25, 0.8944], ["Au", "2e", 0.6677, 0.25, 0.3393], ["Ga", "2e", 0.5468, 0.25, 0.6661]], "relaxed_in": "r²SCAN", "starting_structure": "a calculated one from the Alexandria database"}, "ground_state": {"method": "r²SCAN", "program": "our DFT code", "energy_above_hull_meV_per_atom": 73, "magnetic_order": "none"}, "notes_on_the_results": {"notes": ["Within 1.5 eV of the Fermi level the density of states, per eV and atom and averaged over about 0.1 eV, is highest (1.01) at +1.35 eV. Within 1.5 eV of the Fermi level it is lowest (0.33) at −1.10 eV."]}, "run_times": {"this_property": ["Our DFT code, r²SCAN single point with density of states (10 atoms, 200 k-points, 1,350-point k-mesh for the density of states): 45 s on 16 vCPUs (AMD EPYC)."]}}